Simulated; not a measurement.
{"formula": "Th2Se5", "space_group": "Pbcn", "property": "point defect", "of": {"defect": "Sb on Se's site", "site": ["Se", "8d", 0.1325, 0.3927, 0.1162]}, "method": {"name": "HSE06 supercell at one k-point, with the atoms held where r²SCAN left them after a search in PBEsol, and corrected for its size", "program": "VASP 6.6.1, with our DFT code for the band gap and the permittivities, and pydefect 0.10.1 for the correction"}, "notes": ["Only the nearest neighbours are listed, so longer bonds may be left out."], "caution": "Some of these results are doubtful; see the notes after them.", "structure": {"cell": {"a": 8.029, "b": 10.722, "c": 8.041}, "sites": [["Th", "8d", 0.262, 0.1471, -0.0129], ["Se", "4c", 0, 0.7496, 0.25], ["Se", "8d", 0.11, 0.1021, 0.3596], ["Se", "8d", 0.1325, 0.3927, 0.1162]], "relaxed_in": "r²SCAN", "starting_structure": "a measured one from the Crystallography Open Database"}, "values": {"host_band_gap_eV": 1.36, "further_charges_may_be_stable": true}, "ground_state": {"method": "r²SCAN", "program": "our DFT code", "energy_above_hull_meV_per_atom": 0, "magnetic_order": "none"}, "notes_on_the_results": {"notes": ["Charges from +3 to −1 were calculated, in a supercell of 56 atoms whose images lie 11.4 Å apart. There, at one mean-value k-point, away from Γ, VASP relaxed 20 defect structures with PBEsol, and then, with r²SCAN, the best at each charge that the defect held. A relaxation stops, often at its first step in the second functional, once it is predicted to gain under 4 meV more in the first or 8 meV in the second, and that gain is counted. One that runs out of steps may have up to 50 meV left. The size correction (after Kumagai and Oba) uses a static permittivity of 19 to 90 by axis. Of three sites it is on the one that is lowest at a charge of −1, by 0.00 and 0.88 eV in PBEsol. Its other charges were started only there, and on another site its levels may differ.", "VASP then ran HSE06 on four of the defect's structures and on the perfect cell, with the atoms held. Those are the states that were stable in r²SCAN or might become so, and the hybrid hasn't tested any other charge. The valence-band top is the perfect cell's highest level, moved by r²SCAN's step from its k-point to the true top, and the gap of 1.4 eV is HSE06's by our DFT code. These values leave out spin–orbit coupling, which narrows the ground state's gap by 0.03 eV.", "At a charge of +1 it was run only without spin, between two states that have spin. So a lower state there may have been missed, and the level that skips it isn't settled.", "A charge of +2 isn't counted, since its last carriers may belong to the host, and stay near the defect only in so small a cell. But it may be a real state of the defect.", "A carrier that is widely spread in r²SCAN isn't shown to be localised in the hybrid. In so small a cell its exchange with itself and the size correction then make its level too deep, so that isn't settled. In our tests such acceptors came out 0.15 to 0.35 eV deeper than measured.", "As the Fermi level rises through the gap, the defect's charge seems to go from +2 to 0, then −1. (+2/0) isn't settled, and came out 0.01 eV above the valence-band top and 1.35 eV below the conduction-band bottom. It takes more than one electron at once, but there the charge +1 lies 0.03 eV higher, so near that a negative U isn't shown. (0/−1) isn't settled, and came out 0.03 eV above the valence-band top and 1.34 eV below the conduction-band bottom.", "Counting from the valence-band top, the study from r²SCAN's energies, in the same gap, has (0/−1) shallow, under 0.01 eV from the valence-band top by a hydrogen-like model.", "At a charge of −1, it has 4 Se at 2.67 to 3.61 Å and 4 Th at 3.13 to 3.22 Å, where Se had 4 Se at 2.92 to 3.50 Å and 4 Th at 3.02 to 3.13 Å. At a charge of 0, with one unpaired electron and 70% of the atoms' spin on one Sb and three Se, it has 4 Se at 2.69 to 3.68 Å and 3 Th at 3.16 to 3.20 Å, where Se had 4 Se at 2.92 to 3.50 Å and 4 Th at 3.02 to 3.13 Å (of which 1 Th is now 3.45 Å away). At a charge of +2, with one unpaired electron and 82% of the atoms' spin on three Se and one Sb, it has 5 Se at 2.71 to 3.67 Å and 2 Th at 3.14 to 3.31 Å, where Se had 4 Se at 2.92 to 3.50 Å and 4 Th at 3.02 to 3.13 Å (of which 2 Th are now 3.36 to 3.70 Å away), and lies 0.4 Å off the site.", "Much of the conduction-band bottom lies on Th, whose 5f levels r²SCAN misplaces, so the defect's levels are less sure than usual. That near the valence-band top, and at so high a charge, (+2/0) may not lie in the gap at all, given the error of the correction for the cell's size.", "The remaining notes are on the crystal's structure and ground state.", "At its size, the gap in r²SCAN is typically 20 to 40% too narrow, by our tests, and can be under half the real one."], "on_the_method": {"known_error": "Only two deep acceptors' levels were checked, which were 0.06 and 0.13 eV deeper than measured."}}, "run_times": {"this_property": ["Our DFT code, r²SCAN single point (28 atoms, 3×3×3 k-mesh): 20 s on 4 vCPUs (Intel Xeon).", "Our DFT code, r²SCAN single point (28 atoms, 72 k-points): 17 s on 16 vCPUs (AMD EPYC).", "Our DFT code, HSE06 single point with band energies (28 atoms, 24 k-points, bands at 4 k-points): 80 min on 32 vCPUs (Intel Xeon).", "Our DFT code, r²SCAN single point with band energies (28 atoms, 36 k-points, bands at 4 k-points): 14 s on 16 vCPUs (AMD EPYC).", "Our DFT code, r²SCAN DFPT Γ-point phonons, permittivity and Born charges with their ground state (28 atoms, 36 k-points, 800-point k-mesh for the field's response in a reduced basis): 44 min on 32 vCPUs (Intel Xeon).", "pydefect, finite-size charge corrections, 33 runs: 2 to 5 s each on 4 vCPUs, summing to 88 s.", "Its runs, timed or not, include those on the perfect crystal, and the semilocal search for the defect's structures."]}}